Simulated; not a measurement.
{"formula": "RbPbMnBr5", "space_group": "C2/c", "property": "magnetic ground state among collinear orders", "method": {"name": "r²SCAN+U+rVV10 (U = 1.7 eV on Mn)", "program": "dft", "known_error": "On oxides and halides with a U in our tests, it told rightly whether a magnet has a net moment or is an antiferromagnet in 158 of 184, missed measured ordered moments by 0.3 μB on average, and gave an order to 10 of 11 that really have none. Its competing phases and elements may have used any of our builds. Put on one zero, their energies agreed within 0.13 meV per atom in nine of ten, but about one magnetic run in fifty ended in another state."}, "notes": ["The moments are spins alone, and a site's is that within a sphere whose radius is about 0.4 of its atom's shortest bond.", "The values with spin–orbit coupling rest on a further run, with no atom moved and the spins started along c. All the others leave it out.", "In our tests on five chlorides and bromides, the gap in r²SCAN with a U was up to 1.5 eV too narrow.", "With spin–orbit coupling a gap in r²SCAN+U+rVV10 is usually too narrow, so it needn't be nearer the real one than the gap without."], "caution": "Some of these results are doubtful; see the notes after them.", "values": {"magnetic_order": "antiferromagnetic", "kind_of_order_is_decided_in_this_method": true, "net_moment_μB_per_formula_unit": 0.0, "site_moments_μB": {"Mn": [4.43, -4.43]}, "with_spin_orbit": {"sizes_of_spin_moments_μB": {"Mn": 4.43}}, "without_it_on_the_same_k_points": {"sizes_of_spin_moments_μB": {"Mn": 4.43}}, "list_of_orders": [{"order": "spins opposed in half of the Mn–Mn pairs at 5.74 Å and none at 7.05 Å", "energy_meV_per_magnetic_atom": -1.1}, {"order": "the ground state's order (spins opposed in all of the Mn–Mn pairs at 5.74 Å and all at 7.05 Å)", "energy_meV_per_magnetic_atom": -1.0}, {"order": "spins opposed in none of the Mn–Mn pairs at 5.74 Å and all at 7.05 Å", "energy_meV_per_magnetic_atom": -1.0}, {"order": "spins opposed in half of the Mn–Mn pairs at 5.74 Å and half at 7.05 Å", "energy_meV_per_magnetic_atom": -0.7}, {"order": "parallel spins", "energy_meV_per_magnetic_atom": 0}]}, "structure": {"cell": {"a": 9.514, "b": 13.003, "c": 10.328, "beta": 113.12}, "sites": [["Rb", "4e", 0, 0.3585, 0.25], ["Pb", "4a", 0, 0, 0], ["Mn", "4e", 0, 0.6847, 0.25], ["Br", "4e", 0, 0.1031, 0.25], ["Br", "8f", 0.1284, 0.2097, 0.625], ["Br", "8f", 0.1741, 0.4279, 0.9493]], "relaxed_in": "r²SCAN+U+rVV10 (U = 1.7 eV on Mn)", "starting_structure": "a calculated one from the Alexandria database"}, "ground_state": {"method": "r²SCAN+U+rVV10", "program": "dft", "energy_above_hull_meV_per_atom": 74}, "notes_on_the_results": {"notes": ["By their coarse meshes of k-points, the list's energies can be several meV off.", "Spins are opposed in all of the Mn–Mn pairs at 5.74 Å and in all at 7.05 Å. The spins form alternating (001) layers, 4.7 Å apart.", "This is the lowest state found from nine collinear starts. The list's distances and energies, per Mn, are from rougher runs with fewer k-points, on the structure relaxed from parallel spins. With the full k-points, and relaxed only where that promised a gain, this state lies 1.0 meV per Mn below parallel spins. Relaxing this order promised next to no gain, so its structure is the one to which the parallel start relaxed. The list leaves out further states, from −0.7 up."]}}